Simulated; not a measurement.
{"formula": "CuGa2AsTe2", "space_group": "I-4m2", "property": "point defect", "of": {"defect": "Cu on Ga's site"}, "method": {"name": "HSE06 supercell at one k-point, with the atoms held where r²SCAN+rVV10 left them after a search in PBEsol, and corrected for its size", "program": "VASP 6.6.1, with our DFT code for the band gap and the permittivities, our DFT code for the step to the valence-band top, and pydefect 0.10.1 for the correction", "known_error": "This sort of defect wasn't checked systematically, but donors' levels deeper than 0.1 eV were 0.3 eV from measured ones on average, and anion vacancies' 0.5 eV. Any check of this hybrid's levels against measurement, here or in the notes, used r²SCAN's step from the supercell's highest filled level to the valence-band top. None was repeated with the hybrid's own step, which is used here. That step is calculated in our DFT code, and is taken to be the same in VASP."}, "notes": ["Each charge's spin was chosen at a k-point that splits degenerate levels, and in PBEsol unless another came close there, so a higher one may be the true one. Only the nearest neighbours are listed, so longer bonds may be left out.", "The remaining notes are on the crystal's structure and ground state.", "The ground state's two gaps alone don't show whether spin–orbit coupling has inverted the bands.", "r²SCAN+rVV10 puts Cu's and Ag's filled d levels too high, so such a compound's gap is typically 0.6 to 1.1 eV too narrow, and can close.", "With spin–orbit coupling a gap in r²SCAN+rVV10 is usually too narrow, unless the bands are inverted, so it needn't be nearer the real one than the gap without."], "caution": "Some of these results are doubtful; see the notes after them.", "values": {"host_band_gap_eV": 0.94, "stable_charges": [0, -1, -2], "further_charges_may_be_stable": true, "transition_levels": [{"charges": "0/-1", "above_valence_band_eV": null, "below_conduction_band_eV": null}, {"charges": "-1/-2", "above_valence_band_eV": null, "below_conduction_band_eV": null}]}, "structure": {"cell": {"a": 4.141, "c": 17.755}, "sites": [["Cu", "2a", 0, 0, 0], ["Ga", "4e", 0, 0, 0.3266], ["As", "2c", 0, 0.5, 0.25], ["Te", "4f", 0, 0.5, 0.582]], "relaxed_in": "r²SCAN+rVV10", "starting_structure": "a calculated one, made by putting other elements into a structure from the Materials Project or the Crystallography Open Database and relaxing it with the learned potential PET-OMat"}, "ground_state": {"method": "r²SCAN+rVV10", "program": "our DFT code", "energy_above_hull_meV_per_atom": 17, "magnetic_order": "none"}, "notes_on_the_results": {"notes": ["Charges from 0 to −4 were calculated, in a supercell of 54 atoms whose images lie 12.4 Å apart. There, at one mean-value k-point, away from Γ, VASP relaxed 14 defect structures with PBEsol, and then, with r²SCAN+rVV10, the best at each charge that the defect held. A relaxation stops, often at its first step in the second functional, once it is predicted to gain under 4 meV more in the first or 8 meV in the second, and that gain is counted. One that runs out of steps may have up to 50 meV left. The size correction (after Kumagai and Oba) uses a static permittivity of 12.3 to 12.5 by axis, from our DFT code's perturbation theory with r²SCAN. That functional gives this crystal a direct gap of only 0.42 eV, so the permittivity is a rough one, from a coarse k-mesh that avoids the points of high symmetry.", "VASP then ran HSE06 on three of the defect's structures and on the perfect cell, with the atoms held. Those are the states that were stable in r²SCAN or might become so, with any other spin that lay lowest in PBEsol but that neither of the two could hold, and the hybrid hasn't tested any other charge. The valence-band top is the perfect cell's highest level, moved by HSE06's own step from its k-point to the true top, and the gap of 0.9 eV is HSE06's by our DFT code. These values leave out spin–orbit coupling, which narrows the ground state's gap by 0.15 eV. The step from the perfect cell's highest filled level to the valence-band top is 0.23 eV, by two HSE06 runs in our DFT code on r²SCAN+rVV10's structures: the perfect supercell at its one k-point, and the crystal's own cell on a k-mesh. Having only one k-point shifts that level, usually downwards through the exact exchange, and counting the step from it cancels that error.", "A carrier is widely spread in the hybrid. In so small a cell its exchange with itself and the size correction then make its level too deep, so that isn't settled. In our tests such acceptors came out 0.15 to 0.35 eV deeper than measured.", "As the Fermi level rises through the gap, the defect's charge goes from 0 to −1, then −2. (0/−1) isn't settled, and came out 0.13 eV above the valence-band top and 0.81 eV below the conduction-band bottom. (−1/−2) isn't settled, and came out 0.44 eV above the valence-band top and 0.50 eV below the conduction-band bottom. No positive state was found to be stable in the gap.", "Counting from the valence-band top, the study from r²SCAN+rVV10's energies, in the same gap, has (0/−1) at 0.07 eV; (−1/−2) at 0.34 eV.", "At a charge of −2, it has 2 As at 2.35 Å and 2 Te at 2.55 Å, where Ga had 2 As at 2.48 Å and 2 Te at 2.63 Å. At a charge of −1, with one unpaired electron and 47% of the atoms' spin on three Te, two Cu and one As, it has 2 As at 2.36 Å and 2 Te at 2.56 Å, where Ga had 2 As at 2.48 Å and 2 Te at 2.63 Å. At a charge of 0, it has 2 As at 2.36 Å and 2 Te at 2.54 to 2.57 Å, where Ga had 2 As at 2.48 Å and 2 Te at 2.63 Å.", "At a charge of 0 and −1 a carrier has a wide orbital, which in so small a cell gains up to 0.10 eV too much by exchange with itself, so it may be bound that much less.", "Where Cu has a partly filled d or f shell, its levels are less sure, since its structures and spins come from semilocal functionals, and a hybrid too can misplace such a shell. No run was made at a positive charge, since the search stops where PBEsol shows no level of the defect's own for more holes, so such a state isn't ruled out."]}, "run_times": {"this_property": ["Our DFT code, r²SCAN single point, 2 runs (6 atoms): 8 s (64 k-points) and 9 s (243 k-points) on 4 vCPUs (AMD EPYC).", "Our DFT code, r²SCAN single point with band energies, 3 runs (6 atoms): from 9 s (147 k-points, bands at 4 k-points) to 16 s (144 k-points, bands at 87 k-points) on 4 vCPUs (AMD EPYC), summing to 38 s.", "Our DFT code, HSE06 single point with band energies (6 atoms, 147 k-points, bands at 4 k-points): 87 s on 16 vCPUs (AMD EPYC).", "Our DFT code, HSE06 single point (6 atoms, 147 k-points): 37 s on 16 vCPUs (AMD EPYC).", "Our DFT code, r²SCAN DFPT permittivity and Born charges with their ground state (6 atoms, 64 k-points): 4.2 min on 4 vCPUs (AMD EPYC).", "Our DFT code, r²SCAN DFPT Γ-point phonons with their ground state (6 atoms, 64 k-points): 18 min on 4 vCPUs (AMD EPYC).", "pydefect, finite-size charge corrections, 14 runs: 2 s each on 4 vCPUs, summing to 28 s.", "Our DFT code, HSE06 single point of the perfect supercell for the step to the valence-band top (54 atoms, 1 k-point): 21 s on 16 vCPUs (Intel Xeon).", "Our DFT code, HSE06 single point with band edges for the step to the valence-band top (6 atoms, 108 k-points): 11 s on 16 vCPUs (Intel Xeon).", "Its runs, timed or not, include those on the perfect crystal, and the semilocal search for the defect's structures."]}}